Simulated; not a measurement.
{"material": "amorphous MgAl₂O₄", "defect": "H in place of O", "method": "These results are calculated by density functional theory, in the hybrid HSE06 unless a key names another functional. The film is modelled by 6 periodic cells, with no surface, which were chosen from 8 for a low energy and a wide gap. First the learned potential PET-MAD-S 1.6 quenched them from the melt at about 60 K/ps, with springs to keep hot anions from pairing. r²SCAN then aged each by keeping whichever of over 100 local disturbances lowered it, and r²SCAN+rVV10 relaxed it to zero stress. Plain r²SCAN then relaxed its atoms once more. Each site is a random O atom of a cell. The film only relaxes about the defect, and isn't melted or annealed with it, so an impurity that was there during growth may be bonded otherwise. Our plane-wave PAW DFT code relaxed each charge at fixed volume and spin, first in r²SCAN (500 eV) from distorted starts and from the neighbouring charges' structures, and then in HSE06 (450 eV) from the best of those, at the k-point (¼, ¼, ¼), with Γ too for the band edges. Spin–orbit coupling and zero-point motion are left out. Charged cells have Kumagai and Oba's correction, and vertical levels that of Gake et al., both in our own code, with the film's dielectric constants from perturbation theory in r²SCAN, at Γ in one to three of its cells.", "known_error": "In our tests, mostly on vacancies, H and main-group guests in oxides and nitrides, a site's thermodynamic level in HSE06 moved by 0.05 eV in VASP at the same structures (root mean square), by 0.2 in a cell four times as large, and by 0.2 with 60% more starts, which moved a mean of six sites by 0.1. Most hardly moved, and a few by 1 eV or more. Those starts moved HSE06's vertical levels by 0.4 eV, and formation energies in both HSE06 and r²SCAN by 0.2, apart from two sites in Si₃N₄. Where we compared them, HSE06's gaps of such cells lay from about 1.5 eV under measured ones (SiO₂ and AlN) to about 1 over (Nb₂O₅), so whether a level near an edge is in a real film's gap isn't settled.", "check_against_measurements": "In HSE06, eleven vertical levels in amorphous oxides were 0.9 eV from measured absorption, photoemission and detrapping energies (root mean square), which misses our bar of 0.6, though an absorption also has the attraction that these leave out. The error in a change was 1.2 eV, against 2.1 for predicting none. HSE06's thermodynamic levels in two silicate glasses failed against redox potentials in melts: under 80% of pairs were in order, and changes were worse than predicting none. A melt compensates each charge and these cells don't, and the errors follow the defect's charge, by about 1 eV for each unit.", "definitions": "A level is the Fermi level at which two relaxed charges are equal in energy, whatever barrier lies between them. A vertical level keeps the atoms of its first charge, and has no attraction between electron and hole. Each method's edges are its own highest filled and lowest empty levels of the same cell with nothing added. They can be tail states, and they and the film's own traps can lie on the miscoordinated atoms that a fast quench leaves. U is the level at which a charge gains an electron less that at which it loses one. It is given only at sites where every carrier is on or beside the defect, so its mean needn't be the difference of the mean levels. A carrier counts as spread if under about half of it lies in a sphere of 15 atoms' volume. So small a cell can't hold a shallow, hydrogen-like state. A state with no unpaired electron is spin-restricted. Each method has its own state of each charge, which is the lowest that it found, except that one with a spread carrier has to be 0.7 eV lower to count, and one with a carrier trapped elsewhere 0.5 eV. Charges that weren't tried can be lower, as the film itself can trap further carriers. A bond is any contact within 0.45 Å of the covalent radii's sum that no third atom bridges at over 80°. Formation energies have the Fermi level at the method's own valence edge, and exchange atoms with H₂ molecules and O₂ molecules. They leave out what the glass itself gained, where undoing the defect shows a gain. An atom's spin or share is that in its Voronoi cell.", "charges_tried": ["+1", "0", "−1"], "site": "4 of 6", "place_angstrom": [1.53, 3.05, 10.5], "bonds_of_the_O_that_was_there_in_r2scan": "Al at 1.75, Al at 1.90, Mg at 1.98, Mg at 2.04 Å", "the_host_cells_atoms_by_number_of_bonds_in_r2scan": {"Al": {"4": 17, "5": 12, "6": 1}, "Mg": {"4": 2, "5": 10, "6": 3}, "O": {"3": 31, "4": 28, "5": 1}}, "structure_before_relaxing_made_from_the_r2scan_host": {"lattice_angstrom": [[10.444, 0.222, -0.094], [0.224, 10.214, -0.147], [-0.093, -0.145, 10.696]], "positions_angstrom": {"Al1": [1.56, 7.45, 5.1], "Al2": [9.04, 6.85, 1.68], "Al3": [9.81, 1.46, 1.77], "Al4": [3.2, 3.42, 0.84], "Al5": [8.44, 3.86, 2.87], "Al6": [8.09, 1.88, 8.45], "Al7": [9.81, 1.36, 4.62], "Al8": [7.35, 6.23, 4.12], "Al9": [9.14, 6.56, 6.67], "Al10": [1.12, 4.91, 5.64], "Al11": [6.88, 1.6, 2.47], "Al12": [9.56, 4.02, 7.74], "Al13": [4.34, 8.57, 5.95], "Al14": [4.89, 1.39, 5.29], "Al15": [9.99, 6.61, 9.59], "Al16": [1.63, 2.19, 6.66], "Al17": [5.8, 3.65, 0.7], "Al18": [0.41, 9.26, 9.66], "Al19": [5.21, 4.76, 3.37], "Al20": [2.48, 5.48, 3.13], "Al21": [4.63, 5.59, 9.39], "Al22": [2.87, 0.14, 8.32], "Al23": [5.43, 0.89, 10.17], "Al24": [9.54, 8.55, 4.09], "Al25": [2.09, 7.3, 8.08], "Al26": [6.61, 6.91, 7.16], "Al27": [8.11, 9.04, 8.88], "Al28": [4.19, 0.54, 2.51], "Al29": [6.11, 6.61, 1.08], "Al30": [0.45, 1.93, 9.69], "Mg31": [7.06, 9.34, 1.25], "Mg32": [1.3, 8.36, 2.09], "Mg33": [10.09, 9.68, 6.64], "Mg34": [7.19, 3.07, 5.45], "Mg35": [5.02, 8.3, 9.54], "Mg36": [2.17, 4.36, 9.06], "Mg37": [2.09, 2.47, 3.36], "Mg38": [4.05, 5.4, 6.24], "Mg39": [6.93, 9.64, 4.4], "Mg40": [0.44, 4.18, 1.06], "Mg41": [4.25, 7.99, 2.67], "Mg42": [4.82, 2.73, 8.03], "Mg43": [2.34, 0.21, 0.55], "Mg44": [2.3, 10.03, 4.06], "Mg45": [2.82, 6.97, 0.18], "O46": [9.09, 5.72, 8.35], "O47": [3.42, 5.05, -0.1], "O48": [1.19, 6.08, 9.14], "O49": [3.03, 9.58, 2.22], "O50": [10.14, 7.71, 5.7], "O51": [7.15, 3.19, 1.75], "O52": [6.05, 5.21, 0.01], "O53": [2.13, 6.29, 6.5], "O54": [0.07, 0.75, 0.32], "O55": [0.87, 3.11, 7.97], "O56": [8.77, 2.72, 4.21], "O57": [1.8, 3.33, 5.32], "O58": [7.84, 7.93, 4.11], "O59": [1.18, 5.92, 4.21], "O60": [5.8, 6.38, 2.85], "O61": [5.37, 2.8, 6.18], "O62": [1.35, 0.5, 9.12], "O63": [10.02, 5.01, 6.24], "O64": [6.7, 9.49, 9.87], "O65": [6.29, 1.48, 4.11], "O66": [3.06, 1.74, 1.6], "O67": [0.76, 8.47, 8.05], "O68": [2.63, 6.87, 2.15], "O69": [5.97, 6.66, 8.73], "O70": [1.65, 8.66, 0.1], "O71": [5.64, 9.43, 2.85], "O72": [3.16, 1.57, 7.33], "O73": [8.26, 0.61, 2.05], "O74": [6.42, 1.73, 8.91], "O75": [8.63, 5.62, 2.92], "O76": [0.89, 8.78, 4.16], "O77": [5.43, 9.94, 5.75], "O78": [9.87, 8.18, 2.36], "O79": [3.94, -0.04, 9.73], "O80": [4.83, 7.7, 0.66], "O81": [3.22, 8.86, 7.28], "O82": [6.76, 4.44, 4.1], "O83": [4.64, 3.85, 2.01], "O84": [7.59, 6.01, 5.95], "O85": [9.02, 10.15, 4.85], "O86": [0.5, 1.07, 3.29], "O87": [0.56, 0.92, 6.05], "O88": [10.03, 6.04, 0.49], "O89": [8.81, 0.24, 8.41], "O90": [9.7, 3.21, 1.79], "O91": [2.01, 4.08, 2.23], "O92": [7.96, 8.05, 7.43], "O93": [8.31, 2.92, 7.04], "O94": [5.66, 0.99, 1.31], "O95": [7.58, 7.48, 1.01], "O96": [4.03, 4.53, 8.05], "O97": [3.52, 1.23, 4.17], "O98": [3.22, 8.22, 4.66], "O99": [5.18, 7.06, 6.16], "O100": [3.52, 7.06, 9.07], "O101": [9.43, 8.31, 9.82], "O102": [4.6, 2.6, 10.32], "O103": [3.79, 5.1, 4.29], "O104": [9.31, 2.89, 9.31], "H105": [1.53, 3.05, 10.5]}}, "gap_in_hse06_ev": 5.07, "gap_in_r2scan_ev": 3.99, "levels": [{"charges": "+1/0", "above_valence_edge_in_hse06_ev": 5.1, "below_conduction_edge_in_hse06_ev": -0.03, "above_valence_edge_in_r2scan_ev": 4.19, "notes_on_hse06": ["Here it lies above the conduction edge, so charge 0 is at best metastable."]}, {"charges": "0/−1", "above_valence_edge_in_hse06_ev": 4.58, "below_conduction_edge_in_hse06_ev": 0.49, "above_valence_edge_in_r2scan_ev": 3.86}, {"charges": "+1/−1", "above_valence_edge_in_hse06_ev": 4.84, "below_conduction_edge_in_hse06_ev": 0.23, "above_valence_edge_in_r2scan_ev": 4.02}], "vertical_levels": [{"from_charge": "0", "to_charge": "+1", "above_valence_edge_in_hse06_ev": 2.55, "below_conduction_edge_in_hse06_ev": 2.51}, {"from_charge": "−1", "to_charge": "0", "above_valence_edge_in_hse06_ev": 2.72, "below_conduction_edge_in_hse06_ev": 2.35}], "u_by_charge_in_hse06_ev": {"0": -0.52}, "states_in_hse06": [{"charge": "+1", "unpaired_electrons": 0, "lowest_of_the_charges_tried_at_fermi_levels": "below 4.84 eV", "formation_energy_in_hse06_ev": 2.09, "formation_energy_in_r2scan_ev": 3.17, "correction_included_in_hse06_ev": 0.16, "bonds_of_the_added_H": "Al at 1.68, Mg at 1.92 Å", "unpaired_electrons_tried_in_either_method": [0], "starts": {"HSE06": 1, "r²SCAN": 9}, "largest_force_ev_per_angstrom": 0.034, "relaxed_positions_of_atoms_that_moved_over_0.15_angstrom": {"Al4": [3.34, 3.43, 0.93], "Mg36": [2.18, 4.47, 8.9], "O47": [3.25, 4.92, -0.13], "H105": [1.28, 2.98, 10.57]}}, {"charge": "0", "unpaired_electrons": 1, "carriers": "on or beside the defect", "formation_energy_in_hse06_ev": 7.19, "formation_energy_in_r2scan_ev": 7.36, "bonds_of_the_added_H": "Al at 1.81, Al at 1.91, Mg at 2.09 Å", "shortest_new_or_shortened_unbridged_contacts_between_the_films_cations": ["Al30–Mg40 at 2.84 Å"], "atoms_with_most_spin": [{"atom": "Mg40", "spin": 0.28, "from_the_added_atom_angstrom": 2.9, "bonds": "O at 1.87, O at 1.90, O at 1.99, Al at 2.84 Å"}, {"atom": "Al30", "spin": 0.23, "from_the_added_atom_angstrom": 1.9, "bonds": "O at 1.80, O at 1.84, H at 1.91, O at 1.95, O at 2.05, Mg at 2.84 Å"}, {"atom": "H105", "spin": 0.17}], "other_minima": [{"uncorrected_energy_over_this_in_hse06_ev": -0.26, "unpaired_electrons": 1, "carriers": "some trapped elsewhere in the film"}], "unpaired_electrons_tried_in_either_method": [1], "starts": {"HSE06": 3, "r²SCAN": 19}, "largest_force_ev_per_angstrom": 0.03, "relaxed_positions_of_atoms_that_moved_over_0.15_angstrom": {"Al4": [3.35, 3.38, 0.82], "O102": [4.76, 2.62, 10.35], "H105": [2.24, 2.61, 10.16]}}, {"charge": "−1", "unpaired_electrons": 0, "carriers": "on or beside the defect", "lowest_of_the_charges_tried_at_fermi_levels": "above 4.84 eV", "formation_energy_in_hse06_ev": 11.77, "formation_energy_in_r2scan_ev": 11.22, "correction_included_in_hse06_ev": 0.23, "bonds_of_the_added_H": "Al at 1.84, Mg at 1.91 Å", "shortest_new_or_shortened_unbridged_contacts_between_the_films_cations": ["Al30–Mg40 at 2.63 Å", "Mg36–Mg40 at 3.25 Å"], "other_minima": [{"uncorrected_energy_over_this_in_hse06_ev": -0.32, "unpaired_electrons": 0, "carriers": "some trapped elsewhere in the film"}, {"uncorrected_energy_over_this_in_hse06_ev": 1.09, "unpaired_electrons": 2, "carriers": "some away from the defect"}], "unpaired_electrons_tried_in_either_method": [0, 2], "starts": {"HSE06": 3, "r²SCAN": 32}, "largest_force_ev_per_angstrom": 0.021, "relaxed_positions_of_atoms_that_moved_over_0.15_angstrom": {"Al4": [3.37, 3.35, 0.66], "Al6": [8.12, 1.82, 8.28], "Al12": [9.59, 4.02, 7.58], "Al17": [5.96, 3.75, 0.74], "Al30": [0.4, 1.98, 10.0], "Mg37": [2.06, 2.45, 3.22], "Mg43": [2.46, 0.15, 0.48], "O54": [-0.15, 0.66, 0.33], "O55": [1.01, 3.52, 7.56], "O57": [1.76, 3.28, 5.1], "O62": [1.37, 0.56, 9.27], "O63": [9.86, 5.03, 6.02], "O72": [3.13, 1.53, 7.18], "O74": [6.45, 1.61, 8.72], "O91": [2.07, 4.07, 2.09], "O102": [4.95, 2.63, 10.34], "O104": [9.4, 2.8, 9.04], "H105": [2.83, 2.63, 9.67]}}]}